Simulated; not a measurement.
{"formula": "C8H4Cl2CuN2S4", "space_group": "C2/m", "property": "magnetic moments under pressure", "method": {"name": "r²SCAN+rVV10, from cells of slightly less and more volume with the shape and atoms relaxed, at 0 K", "program": "dft", "known_error": "In our tests of r²SCAN on three strongly magnetic metals, the net moment's fall with pressure was within 12% of the measured one in two of them, but three times too small in YFe₂, and in 29 crystals whose d ln m/d ln V was 1 or more, another meta-GGA found no magnetic order in half, and typically differed by a factor of two in the rest."}, "notes": ["Its molecules, chains or layers are only weakly bound to one another, so the modulus, and any slope per GPa, is rough.", "The remaining notes are on the crystal's structure and ground state.", "Without a U, r²SCAN+rVV10 can turn an insulating salt or complex with moments into a metal.", "r²SCAN+rVV10 can give a metal moments that are too large, or that the real one lacks, and can choose the wrong order."], "caution": "The crystal's structure or ground state is in some doubt; see the notes after the results.", "structure": {"cell": {"a": 13.236, "b": 6.855, "c": 13.215, "beta": 102.32}, "sites": [["Cu", "4i", 0.0533, 0, 0.3893], ["C", "4i", 0.3744, 0, 0.0191], ["C", "4i", 0.3998, 0, 0.1245], ["C", "8j", 0.0046, 0.3965, 0.6952], ["C", "8j", 0.1125, 0.3999, 0.4593], ["C", "8j", 0.1742, 0.4026, 0.1731], ["N", "8j", 0.0512, 0.2964, 0.3831], ["H", "8j", 0.1604, 0.319, 0.5217], ["H", "8j", 0.1948, 0.3101, 0.2408], ["S", "8j", 0.0815, 0.285, 0.8021], ["S", "8j", 0.143, 0.2859, 0.0544], ["Cl", "4i", 0.1181, 0, 0.5974], ["Cl", "4i", 0.2, 0, 0.3276]], "relaxed_in": "r²SCAN+rVV10", "starting_structure": "a measured one from the Crystallography Open Database"}, "values": {"log_moment_slope_with_log_volume": 0.11, "hydrostatic_bulk_modulus_GPa": 16.7}, "ground_state": {"method": "r²SCAN+rVV10", "program": "dft", "energy_above_hull_meV_per_atom": 301, "magnetic_order": "ferromagnetic", "kind_of_order_is_decided_in_this_method": false}, "notes_on_the_results": {"notes": ["With 2% less and more volume (steps of 0.02 in ln V), and the shape and atoms relaxed, in the same magnetic order, the pressure changes by +0.37 and −0.30 GPa, which is a bulk modulus of 16.7 GPa. Each 1% of volume changes a by 0.79%, b by 0.07% and c by 0.16%, and the angles too.", "The integral of the spin density's size, which is 0.05 μB per atom, changes by −0.23% when squeezed and by +0.20% when stretched, so d ln m/d ln V is 0.11. The net moment changes by −0.001 and +0.001 μB per formula unit.", "The remaining notes are on the crystal's structure and ground state.", "The magnetic order is undecided, since the lowest states are too close to rank with confidence.", "The ground state's Fermi level lies about 0.5 eV above a gap of about 0.6 eV, with 4 electrons between them for every 42 atoms, and about 0.2 eV below a gap of about 0.6 eV, with 2 holes between them for every 42 atoms."]}, "run_times": {"this_property": ["r²SCAN+rVV10 relaxation in a fixed cell, 9 runs (42 atoms, 180 k-points, spin-polarised): from 83 s (1 step) to 6.7 min (4 steps) on 16 vCPUs, summing to 31 min."]}}